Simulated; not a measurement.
{"formula": "MnRh5S8", "space_group": "F-43m", "property": "orbital make-up of the electronic states", "method": {"name": "r²SCAN, with Löwdin's projections of the states", "program": "our DFT code", "known_error": "In our tests on 61 crystals, our DFT code and VASP agreed within 0.05 eV on a centre and 1 point on a share nine times in ten, but another choice of orbitals often changes a share by 10 to 60% of itself, and typically moves a centre by 0.1 eV, or by 0.3 for an early metal's d and 0.7 for a metal's p."}, "notes": ["Our DFT code projects the states on free atoms' orbitals, made orthogonal by Löwdin's method, and our own script averages over energy, so counts and shares are approximate.", "A shell's centre is the mean energy of the middle 80% of its filled states, over all its element's atoms, and its marks are the means around their 10% and 90% points. Its count includes its share of the bonds, so a formally empty shell has one too.", "Energies are from the valence-band top, and states are counted down to −12 eV, or −17 for S 3p. A shell may have gaps between its marks, so its centre is a mean and needn't be a level. Weight in a distant band can pull a mark far out, and the centre too.", "The shares of the highest filled and the lowest empty state are means over any states that are degenerate with them. Those within 0.3 eV can differ, since a flatter band nearby can outweigh that state.", "The rest of the states lies in shells that aren't named, such as most elements' outer s, or in no orbital, as between the atoms. Most metals' empty p shells aren't projected on, so their neighbours' counts and shares take in part of that weight.", "The remaining notes are on the crystal's structure and ground state.", "r²SCAN can choose the wrong magnetic order, or give one to a crystal that really has none."], "caution": "The crystal's structure or ground state is in some doubt; see the notes after the results.", "structure": {"cell": {"a": 9.928}, "sites": [["Mn", "4a", 0, 0, 0], ["Rh", "4c", 0.25, 0.25, 0.25], ["Rh", "16e", 0.6245, 0.6245, 0.6245], ["S", "16e", 0.3861, 0.3861, 0.3861], ["S", "16e", 0.8634, 0.8634, 0.8634]], "relaxed_in": "r²SCAN", "starting_structure": "a calculated one from the Alexandria database"}, "values": {"filled_shells": {"Mn 3d": {"electrons_per_atom": 5.3, "centre_eV": -3.01, "lower_mark_eV": -5.0, "upper_mark_eV": -1.1}, "Rh 4d": {"electrons_per_atom": 7.9, "centre_eV": -2.75, "lower_mark_eV": -5.6, "upper_mark_eV": -0.8}, "S 3p": {"electrons_per_atom": 4.5, "centre_eV": -4.12, "lower_mark_eV": -6.2, "upper_mark_eV": -1.0}}, "shares_within_0.3_eV_of_the_valence_band_top_percent": {"Rh 4d": 49, "S 3p": 41, "Mn 3d": 4, "the rest": 5}, "shares_within_0.3_eV_of_the_conduction_band_bottom_percent": {"Rh 4d": 56, "S 3p": 34, "Mn 3d": 1, "the rest": 9}, "shares_of_the_highest_filled_state_percent": {"S 3p": 48, "Rh 4d": 45, "Mn 3d": 6, "the rest": 2}, "shares_of_the_lowest_empty_state_percent": {"Rh 4d": 58, "S 3p": 26, "Mn 3d": 1, "the rest": 15}, "other_spins_edge_below_the_valence_band_top_eV": 0.03, "other_spins_edge_above_the_conduction_band_bottom_eV": 0.47, "top_and_bottom_have_opposite_spins": false}, "ground_state": {"method": "r²SCAN", "program": "our DFT code", "energy_above_hull_meV_per_atom": 53, "magnetic_order": "ferrimagnetic"}, "notes_on_the_results": {"notes": ["The remaining notes are on the crystal's structure and ground state.", "Calculated moments can open a gap as narrow as this crystal's in one that is really a metal, as r²SCAN's do in TaSe₂, though a real gap may also be wider.", "The ground state leaves out spin–orbit coupling, which is strong on Rh, and can change or remove the moments, and with them the order and any gap."]}, "run_times": {"this_property": ["Our DFT code, r²SCAN single point with density of states (14 atoms, 5×5×5 k-mesh, 10×10×10 k-mesh for the density of states, spin-polarised): 42 s on 16 vCPUs (AMD EPYC)."]}}